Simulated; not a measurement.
{"formula": "ZnP2O6", "space_group": "C2/c", "property": "point defect", "of": {"defect": "interstitial Li"}, "method": {"name": "HSE06 supercell at one k-point, with the atoms held where r²SCAN left them after a search in PBEsol, and corrected for its size", "program": "VASP 6.6.1, with our DFT code for the band gap and the permittivities, and pydefect 0.10.1 for the correction"}, "notes": ["Charges from +1 to −1 were calculated, in a supercell of 72 atoms whose images lie 9.8 Å apart. There, at one mean-value k-point, away from Γ, VASP relaxed seven defect structures with PBEsol, and then, with r²SCAN, the best at each charge that the defect held. A relaxation stops, often at its first step in the second functional, once it is predicted to gain under 4 meV more in the first or 8 meV in the second, and that gain is counted. One that runs out of steps may have up to 50 meV left. The size correction (after Kumagai and Oba) uses a static permittivity of 5.6 to 7.5 by axis.", "Only its likeliest places were calculated, so a lower one may have been missed. Only the nearest neighbours are listed, so longer bonds may be left out.", "The remaining notes are on the crystal's structure and ground state.", "The gap in r²SCAN is typically 20 to 30% too narrow, by our tests."], "caution": "Some of these results are doubtful; see the notes after them.", "values": {"host_band_gap_eV": 7.08, "stable_charges": [1], "further_charges_may_be_stable": true, "transition_levels": []}, "structure": {"cell": {"a": 9.752, "b": 8.874, "c": 4.982, "beta": 108.44}, "sites": [["Zn", "4e", 0, 0.117, 0.25], ["P", "8f", 0.2132, 0.4101, 0.241], ["O", "8f", 0.125, 0.0734, 0.6578], ["O", "8f", 0.148, 0.494, 0.4584], ["O", "8f", 0.1495, 0.2571, 0.191]], "relaxed_in": "r²SCAN", "starting_structure": "a measured one from the Crystallography Open Database"}, "ground_state": {"method": "r²SCAN", "program": "our DFT code", "energy_above_hull_meV_per_atom": 0, "magnetic_order": "none"}, "notes_on_the_results": {"notes": ["VASP then ran HSE06 on four of the defect's structures and on the perfect cell, with the atoms held. Those are the states that were stable in r²SCAN or might become so, and the hybrid hasn't tested any other charge. The valence-band top is the perfect cell's highest level, moved by r²SCAN's step from its k-point to the true top, and the gap of 7.1 eV is HSE06's by our DFT code.", "The study in r²SCAN has these doubts. A charge more negative than 0 would be unusual for this defect, and isn't counted. Whether a charge more negative than +1 is stable isn't known, since that turns on an energy that this method can't give. The hybrid ran only on its structures, so a level beside a charge of −1 isn't settled here either.", "As the Fermi level rises through the gap, the defect's charge seems to go from +1 to −1. (+1/−1) isn't settled, and came out 5.73 eV above the valence-band top and 1.35 eV below the conduction-band bottom. It takes more than one electron at once (negative U), and there the charge 0 lies 1.05 eV higher.", "Counting from the valence-band top, the study from r²SCAN's energies, in the same gap, has (+1/−1) at 5.63 eV. Not all of that study's levels are settled.", "At a charge of +1, it has 4 O at 1.98 to 2.03 Å. At a charge of −1, it has 4 O at 1.87 to 2.18 Å, and one O atom has moved 1.1 Å off its site.", "At a charge of −1 the defect has more electrons than its kind usually holds. The extra electrons may be trapped on the host's atoms beside it, and no run shows whether they would be lower if trapped far away.", "HSE06 often makes so wide a gap too narrow, by a few tenths of an eV or, in the widest, by over 2 eV, so levels may lie further from one edge or both than is given, and one just inside the true gap may be missed."], "on_the_method": {"known_error": "This sort of defect wasn't checked systematically, but donors' levels deeper than 0.1 eV were 0.3 eV from measured ones on average, and anion vacancies' 0.5 eV."}}, "run_times": {"this_property": ["Our DFT code, r²SCAN single point (18 atoms, 48 k-points): 9 s on 4 vCPUs (AMD EPYC).", "Our DFT code, HSE06 single point with band energies (18 atoms, 30 k-points, bands at 3 k-points): 57 s on 16 vCPUs (AMD EPYC).", "Our DFT code, r²SCAN single point with band energies (18 atoms, 90 k-points, bands at 4 k-points): 16 s on 4 vCPUs (AMD EPYC).", "Our DFT code, r²SCAN DFPT Γ-point phonons, permittivity and Born charges with their ground state (18 atoms, 48 k-points, further k-points of its own for the field's response): 29 s on 16 vCPUs (AMD EPYC).", "pydefect, finite-size charge corrections, 15 runs: 2 to 3 s each on 4 vCPUs (AMD EPYC), summing to 33 s.", "Its runs, timed or not, include those on the perfect crystal, and the semilocal search for the defect's structures."]}}